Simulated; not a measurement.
{"formula": "Ca2Ir4InSn3", "space_group": "P-4m2", "property": "Bader charges", "method": {"name": "r²SCAN, with Bader's analysis of the density", "program": "our DFT code", "known_error": "In our tests on over 100 crystals, our DFT code's and VASP's mean charges of an element differed by 0.01 e in the median, and by about 0.3 e at most, in perchlorates, where our DFT code's match a calculation with all the electrons."}, "notes": ["Sites are numbered by element in the order of the structure's list, and are given only where an element's atoms differ by 0.05 e or more.", "A Bader charge is not an oxidation state: in a salt it's usually smaller, and in an alloy it also counts how the atoms share the space.", "Our own script averages the atoms' charges, and gives any maximum of the density on a bond between two like atoms of a non-metal or metalloid to those atoms.", "Electrons between the atoms, as in an electride, count as an atom's unless the density has a maximum there.", "The values leave out spin–orbit coupling."], "structure": {"cell": {"a": 4.385, "c": 11.12}, "sites": [["Ca", "2g", 0, 0.5, 0.2413], ["Ir", "1a", 0, 0, 0], ["Ir", "1b", 0.5, 0.5, 0], ["Ir", "2g", 0, 0.5, 0.6378], ["In", "1c", 0.5, 0.5, 0.5], ["Sn", "1d", 0, 0, 0.5], ["Sn", "2g", 0, 0.5, 0.8708]], "relaxed_in": "r²SCAN", "starting_structure": "a calculated one from the Alexandria database"}, "values": {"mean_charges_e": {"Ca": 1.47, "Ir": -1.27, "In": 0.58, "Sn": 0.51}, "charges_of_unlike_sites_e": {"Ir1": -1.01, "Ir2": -1.01, "Ir3": -1.52, "Sn1": 0.55, "Sn2": 0.5}, "mean_basin_volumes_Å3": {"Ca": 14.3, "Ir": 26.6, "In": 18.5, "Sn": 20.0}}, "ground_state": {"method": "r²SCAN", "program": "our DFT code", "energy_above_hull_meV_per_atom": 36, "magnetic_order": "none"}, "run_times": {"this_property": ["Our DFT code, r²SCAN single point with Bader charges (10 atoms, 384 k-points): 43 s on 4 vCPUs (AMD EPYC)."]}}